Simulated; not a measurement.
{"formula": "AuNb4P2S20", "space_group": "C2/c", "property": "Mössbauer parameters", "of": {"nucleus": "197Au"}, "method": {"name": "r²SCAN+rVV10", "program": "dft", "known_error": "Those of linear gold(I) were 11 to 38% too small, and those of square-planar gold(III) up to 1.9 mm/s off, most of all where the measured one is near zero. These runs use the DFT code's usual PAW data, as the ground state did."}, "notes": ["The hyperfine field rests on the calculated magnetic order, leaves out its orbital and dipolar parts, which can be as large, and isn't given as a value. It has hardly been tested at this nucleus, and may be several times off.", "Spin–orbit coupling is left out, which can move the gradients at and beside Au. In our tests it moved some heavy elements' by next to nothing, and Bi's in Bi₂Se₃ by over half.", "The gradients are those of the magnetic state, whose order, uneven filling of the orbitals or slight distortion can give a site a gradient or an asymmetry that the structure's symmetry forbids."], "caution": "The crystal's structure or ground state is in some doubt; see the notes after the results.", "values": {"sites": {"Au": {"isomer_shift_mm_per_s": null, "quadrupole_splitting_mm_per_s": -5.59, "Vzz_1e21_V_per_m2": -51.6, "asymmetry": 0.36, "Vzz_axis": "towards a neighbouring S", "contact_hyperfine_field_T": null}}}, "structure": {"cell": {"a": 24.6, "b": 7.557, "c": 13.016, "beta": 93.06}, "sites": [["Au", "4a", 0, 0, 0], ["Nb", "8f", 0.1401, 0.434, 0.2212], ["Nb", "8f", 0.1409, 0.4415, 0.5055], ["P", "8f", 0.1019, 0.1022, 0.3625], ["S", "8f", 0.0457, 0.0927, 0.8591], ["S", "8f", 0.0683, 0.3553, 0.3572], ["S", "8f", 0.0684, 0.3732, 0.0763], ["S", "8f", 0.0692, 0.3748, 0.6354], ["S", "8f", 0.1456, 0.0949, 0.2347], ["S", "8f", 0.1504, 0.1062, 0.4943], ["S", "8f", 0.157, 0.3356, 0.8634], ["S", "8f", 0.211, 0.3621, 0.0989], ["S", "8f", 0.2121, 0.3798, 0.6419], ["S", "8f", 0.212, 0.4588, 0.3704]], "relaxed_in": "r²SCAN+rVV10", "starting_structure": "a calculated one from the Materials Project"}, "ground_state": {"method": "r²SCAN+rVV10", "program": "dft", "energy_above_hull_meV_per_atom": 0, "magnetic_order": "ferromagnetic", "kind_of_order_is_decided_in_this_method": false}, "notes_on_the_results": {"notes": ["The parameters are for atoms at rest. Velocities are for the γ ray of 77.3 keV. The splitting has the sign of eQVzz, for the ground level's tabulated quadrupole moment Q of +547 mb (Stone, IAEA, INDC(NDS)-0833, 2021).", "At Au the isomer shift comes out as +2.17 mm/s.", "At Au the calculation gives a contact hyperfine field of +0.6 T, counted as positive along the crystal's net spin moment.", "By Löwdin's projections in the DFT code, Au's d orbitals hold 9.69 electrons, and dxy + dx²−y² − (dxz + dyz)/2 − dz² is +0.24, with z along the axis of Vzz. These counts move charge from anions to cations, so they compare only between sites with like neighbours, and to about 0.03 electron. A positive imbalance makes Vzz more positive, but uneven p orbitals, which aren't counted, often outweigh it.", "The isomer shift is against a source in Pt, from the density at the nucleus by a straight line that is fitted to the measured shifts of 12 sites. It misses those by nearly a fifth of their range, so the shift isn't given as a value.", "The remaining notes are on the crystal's structure and ground state.", "The magnetic order is undecided, since a rougher run with opposed spins, which are slight within the atomic spheres, ended near or below parallel spins and wasn't followed up. DFT often gives a metal weak moments that the real one lacks, so this one's may not be real.", "The ground state's Fermi level lies about 0.2 eV below a gap of about 1.3 eV, with 2 holes between them for every 54 atoms."]}, "run_times": {"this_property": ["r²SCAN+rVV10 single point with electric field gradients (54 atoms, 96 k-points, spin-polarised): 11 min on 16 vCPUs (Intel Xeon).", "r²SCAN+rVV10 single point with electric field gradients on a coarser k-mesh as a check (54 atoms, 48 k-points, spin-polarised): 6.5 min on 16 vCPUs (Intel Xeon).", "r²SCAN+rVV10 single point (54 atoms, 80 k-points, spin-polarised): 5.2 min on 16 vCPUs (AMD EPYC).", "Together these used 6.0 vCPU-hours."]}}